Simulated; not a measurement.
{"formula": "Rh2Ga2Ge", "space_group": "P-3m1", "property": "relaxed structure and formation energy", "method": {"name": "r²SCAN", "program": "dft", "known_error": "On alloys and other crystals with few anions or none in our tests, it missed measured formation enthalpies by 0.05 eV per atom and volumes by 1.5% on average. Its competing phases and elements may have used any of our builds. Put on one zero, their energies agreed within 0.13 meV per atom in nine of ten, but about one magnetic run in fifty ended in another state."}, "notes": ["A learned potential took the relaxation's first steps, and DFT finished it. No distortion of lower symmetry was looked for, except any that an order of spins or orbitals brings, so the crystal may be unstable against one.", "The hull is built from a list of measured and predicted phases of these elements, in the same method. Most of those were relaxed by a learned potential and then loosely by DFT, which in a few left the potential's cell as it was.", "In our tests the cohesive energies of 22 transition metals missed by 0.4 eV per atom on average, and a compound carries its elements' errors in proportion.", "The states at the Fermi level are averaged over about 0.1 eV.", "The formation energy is relative to fcc Rh, α-Ga and diamond Ge.", "Our list of phases has no other structure of this formula, so none was compared."], "values": {"formation_energy_eV_per_atom": -0.506, "energy_above_hull_meV_per_atom": 82, "cohesive_energy_eV_per_atom": 4.59, "band_gap_eV": 0.0, "states_at_fermi_level_per_eV_per_atom": 0.45, "unenhanced_sommerfeld_coefficient_mJ_per_K2_per_mol_of_atoms": 1.06, "density_g_per_cm3": 8.95, "volume_Å3_per_atom": 15.51, "magnetic_order": "none", "dimensions_of_bonding": 3, "is_polar": false, "nearest_neighbours_Å": {"Rh–Ge": 2.51, "Rh–Ga": 2.52}, "neighbours": {"Rh": "3 Ge at 2.51 Å, 5 Ga (1 at 2.52, 3 at 2.65 and 1 at 2.73 Å) and 3 Rh at 2.86 Å", "Ga": "5 Rh (1 at 2.52, 3 at 2.65 and 1 at 2.73 Å), 3 Ga at 2.75 Å and 3 Ge at 3.07 Å", "Ge": "6 Rh at 2.51 Å and 6 Ga at 3.07 Å"}, "lowest_mixture_of_other_formulas": [{"formula": "RhGa", "space_group": "Pm-3m", "share_of_atoms": 0.5, "formation_energy_eV_per_atom": -0.727, "structure_is_from": "the Materials Project"}, {"formula": "Rh3Ga3Ge4", "space_group": "Im-3m", "share_of_atoms": 0.5, "formation_energy_eV_per_atom": -0.448, "structure_is_from": "our own calculations"}], "energy_above_that_mixture_meV_per_atom": 82}, "structure": {"cell": {"a": 4.132, "c": 5.244}, "sites": [["Rh", "2d", "1/3", "2/3", 0.1508], ["Ga", "2d", "1/3", "2/3", 0.6306], ["Ge", "1a", 0, 0, 0]], "relaxed_in": "r²SCAN", "before_relaxation": {"source": "a calculated one from the Alexandria database", "space_group": "P-3m1", "cell": {"a": 4.198, "c": 5.269}, "sites": [["Rh", "2d", "1/3", "2/3", 0.1496], ["Ga", "2d", "1/3", "2/3", 0.6314], ["Ge", "1a", 0, 0, 0]]}}, "notes_on_the_results": {"notes": ["No lower state came from starting with parallel spins."]}, "run_times": {"relaxation_and_ground_state": ["The learned potential PET-MAD, first guess at the structure, which DFT may not use (5 atoms): 10 s on 4 vCPUs (Intel Xeon).", "r²SCAN single point, 5 runs (5 atoms): from 7 s (525 k-points, spin-polarised, light settings) to 9 s (144 k-points, spin-polarised) on 4 vCPUs, summing to 37 s.", "r²SCAN relaxation (5 atoms, 486 k-points, 5 steps): 8 s on 4 vCPUs (AMD EPYC).", "r²SCAN single point with band energies (5 atoms, 800 k-points, bands at 330 k-points): 9 s on 4 vCPUs (AMD EPYC).", "Together these used 4.3 vCPU-minutes."]}}